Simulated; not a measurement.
{"step": "SiN* → N* + Si*", "face": "RuAl(100)", "about": "Part of a survey of atoms and small clusters of C, B, Si and P, some with N or O, which a precursor or co-reactant might leave in the thermal atomic layer deposition of RuAl on itself. The slab was cut from the crystal at rev-vdW-DF2's lattice (a = 2.993 Å), and is 8.8 Å thick, with its lowest 57% of atoms held and Al outermost. In rev-vdW-DF2 it had the lowest surface energy of 8 endings of 5 low-index faces that aren't polar, each in its smallest cell, at chemical potentials midway between those of the film's equilibria with its two neighbouring solids. In rev-vdW-DF2's tests of this slab with Cl, CO and an adatom, a finer k-mesh than the energies' moved an energy of adsorption by up to 0.02 eV (0.9%), a wider cell (where the site was the same) by 0.02 eV (0.9%), and more held layers by 0.02 eV (1.2%), where the percentages are of those energies' mean size.", "method": "Plane-wave PAW DFT in our DFT code. rev-vdW-DF2 made the structures and vibrations, from starts that learned potentials proposed, and r²SCAN+rVV10, optB88-vdW and RPBE are single points on those structures. optB88-vdW is close kin to rev-vdW-DF2, so their agreement shows little, and RPBE has no dispersion, so it binds large fragments too weakly. A star marks what is adsorbed. Each fragment is alone in its cell on a clean face, where a film that grows is crowded and rough. Energies are electronic, with no zero-point energy unless they say so. The slab is Al48Ru36, with its lowest 48 atoms held, in a cell of 1.07 nm² by 22.5 Å, with a dipole correction. Its k-mesh is 2×2 shifted for structures and 3×3 for energies, which are extrapolated from a Gaussian smearing of 0.2 eV. Each energy had a search for lower electronic states. rev-vdW-DF2's also tested for a magnet, and the other methods have spin only where it found one. Wavenumbers are with the slab held still, so by the reduced mass the stretch of a bond to one of its atoms is too low, by up to about half where that atom is much the lighter. Reactants and products are each at their lowest found, and apart, from runs that aren't among those timed here. Atoms count as bonded within 1.22 times the sum of their covalent radii plus 0.1 Å, and hollows of different stacking aren't told apart.", "search": "The learned potential PET-MAD began 18 scans and 40 guesses with the bonds half made, and refined the lowest, which it also tried at 24 other places. Another learned potential climbed from 32 copies of the lowest tops. DFT tried 3 of the lowest paths, and a lower one may exist. Moves between sites and conformers are taken to be faster than the step. One calculator jumped between all these structures, which is the likely cause of any warning on its trajectory's energy.", "known_errors": ["Against 15 barriers of small molecules on Ru, Rh, Ir and NiAl, derived from measurements (three are those of functionals that match molecular beams, one of them RPBE), the mean absolute error was 0.41 eV (46% of the mean size) in rev-vdW-DF2, 0.50 (55%) in r²SCAN+rVV10, 0.35 (39%) in optB88-vdW and 0.16 (18%) in RPBE. On average rev-vdW-DF2 put the 7 from the gas 0.56 eV (77%) too low, the 5 splittings on the surface 0.29 eV (31%) too low and the 3 recombinations 0.28 eV (22%) too high. In rev-vdW-DF2, 29 differences between them of over 0.2 eV (0.87 on average) were 58% off, and 86% had the right sign. So rev-vdW-DF2 missed our pass mark (0.2 eV and 25%, with differences under 50% off and 85% right in sign). RPBE met it. Trends between faces are barely tested. No measured case had a halogen, a precursor or a large ligand, or was on Mo or a silicide.", "No measured case had B, Si, P, a bare cluster or a C–C scission, and the error in an energy of formation grows with each atom.", "A random 162 steps were searched again on PET-MAD alone, about three times as hard and from another seed. In rev-vdW-DF2 its top was over 0.1 eV lower (about 14% of a typical barrier) in 24, and that much higher in 11. Only 10 of the lower ones were converged saddles that lead to the products, and those were at most 0.5 eV lower.", "As a test of the program alone, VASP made r²SCAN+rVV10 single points on the same structures for 1099 steps of smaller fragments without spin. Its barriers differed from our DFT code's by a mean 0.004 eV (0.6% of their mean size), and by at most 0.03."], "outcome": "The top is a saddle that was converged on DFT's forces, with a negative curvature along its mode. DFT relaxations from its two sides gave the structures before and after it. Those could stop at 0.05 eV/Å, so either may be a shelf and no true minimum.", "top_above_the_reactants_eV": {"rev-vdW-DF2": 1.29, "r²SCAN+rVV10": 1.28, "optB88-vdW": 1.31, "RPBE": 1.39, "range": "0.11 eV, 8% of their mean size (0.03 eV without RPBE)"}, "reaction_energy_eV": {"rev-vdW-DF2": 0.26, "r²SCAN+rVV10": 0.35, "optB88-vdW": 0.29, "RPBE": 0.01, "range": "0.34 eV, 149% of their mean size (0.09 eV without RPBE)", "signs": "too near zero to tell"}, "rates": {"about": "By transition-state theory, at kT/h over the highest in free energy of the top and the two sides, with no tunnelling, diffusion or count of equivalent paths. Where two fragments meet, a constant is per site, and is to be multiplied by both coverages. The adsorbate's atoms vibrate harmonically on a rigid slab, with imaginary modes and those under 50 cm⁻¹ raised to that, which understates the entropy of what is loosely bound.", "°C": [200, 300, 400], "forward": {"rev-vdW-DF2_zero_point_change_to_the_top_eV": -0.02, "rev-vdW-DF2_prefactor_over_the_top_at_300_°C_per_s": "6.8e+12", "log10_rate_constant_per_s": {"rev-vdW-DF2": [-0.7, 1.7, 3.4], "r²SCAN+rVV10": [-0.6, 1.8, 3.5], "optB88-vdW": [-0.9, 1.5, 3.2], "RPBE": [-1.8, 0.8, 2.6], "range": [1.2, 1.0, 0.9], "range_without_RPBE": [0.3, 0.3, 0.3]}}, "backward": {"rev-vdW-DF2_zero_point_change_to_the_top_eV": 0.02, "rev-vdW-DF2_prefactor_over_the_top_at_300_°C_per_s": "2.9e+12", "log10_rate_constant_per_s": {"rev-vdW-DF2": [1.4, 3.3, 4.6], "r²SCAN+rVV10": [2.3, 4.1, 5.3], "optB88-vdW": [1.5, 3.4, 4.7], "RPBE": [-2.4, 0.2, 2.0], "range": [4.7, 3.9, 3.3], "range_without_RPBE": [0.9, 0.8, 0.7]}}}, "in_rev-vdW-DF2": {"apart": {"SiN*": "N to 2 Al and 1 Ru; Si to 2 Al and 1 Ru", "N*": "N to 4 Al and 1 Ru", "Si*": "Si to 4 Al and 1 Ru"}, "along_the_path": {"before": {"eV_against_the_top_on_the_structures_mesh": -1.28, "parting_N1–Si2_Å": 1.76, "bonded": "N to 2 Al and 1 Ru; Si to 2 Al and 1 Ru"}, "top": {"eV_against_the_top_on_the_structures_mesh": 0.0, "parting_N1–Si2_Å": 3.04, "bonded": "N to 2 Al and 2 Ru; Si to 2 Al and 1 Ru"}, "after": {"eV_against_the_top_on_the_structures_mesh": -0.7, "parting_N1–Si2_Å": 4.55, "bonded": "N to 2 Al and 2 Ru; Si to 4 Al and 1 Ru"}}, "at_the_top": {"bonds_to_the_slab_Å": {"N1–Al(s)": [1.8, 1.8], "N1–Ru(s)": [2.22, 2.23], "Si2–Al(s)": [2.34, 2.34], "Si2–Ru(s)": [3.02]}, "bader_charge_e": -2.77, "bader_charges_e": {"N1": -1.78, "Si2": -0.99}, "work_function_eV": {"clean": 3.36, "with_it": 3.87}, "d_band_centre_of_the_bonded_atoms_when_clean_eV": -1.24, "largest_move_of_a_slab_atom_Å": 0.32, "wavenumbers_cm-1": "73i 267 276 328 369 847", "structure_Å": "N1 0.00 0.00 0.54; Si2 -1.57 -2.36 1.64; Ru(s) 0.76 1.15 -1.22; Ru(s) -0.84 -1.26 -1.08; Al(s) -1.50 0.93 0.18; Al(s) 1.44 -1.02 0.18; Al(s) -0.24 -3.49 0.08; Al(s) -3.14 -1.57 0.09"}}, "run_times": ["a search for a fragment's poses with the learned potential PET-MAD (86 atoms): 76 s on 16 vCPUs (AMD EPYC).", "a search for a step's saddles with the learned potential PET-MAD (86 atoms): 940 s on 16 vCPUs (Intel Xeon).", "rev-vdW-DF2 search for a saddle and its ends in our DFT code, with the learned potential PET-MAD choosing the steps (86 atoms): 2,014 s on 16 vCPUs (Intel Xeon).", "rev-vdW-DF2 relaxation of a slab in our DFT code (84 atoms): 28 s on 16 vCPUs (AMD EPYC).", "rev-vdW-DF2 single point on a slab in our DFT code, with a search for lower electronic states, 3 runs (84 to 86 atoms): 15 to 215 s each on 16 vCPUs (AMD EPYC).", "r²SCAN+rVV10 single point on a slab in our DFT code, with a search for lower electronic states, 2 runs (84 to 86 atoms): 84 to 132 s each on 16 vCPUs (AMD EPYC).", "optB88-vdW single point on a slab in our DFT code, with a search for lower electronic states, 2 runs (84 to 86 atoms): 25 to 77 s each on 16 vCPUs (AMD EPYC, Intel Xeon).", "RPBE single point on a slab in our DFT code, with a search for lower electronic states, 2 runs (84 to 86 atoms): 26 to 50 s each on 16 vCPUs (AMD EPYC).", "searches for saddles and their ends with a learned potential, and not DFT (86 atoms): 14 s on one shared H100.", "rev-vdW-DF2 force constants of an adsorbate by finite differences in our DFT code (86 atoms): 137 s on 16 vCPUs (AMD EPYC)."]}